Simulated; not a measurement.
{"formula": "C10H12N2O5S", "space_group": "P2_1", "property": "band gap", "method": {"name": "HSE06, without phonons or spin–orbit coupling, but for the values that name the coupling", "program": "dft", "known_error": "In our tests on crystals of molecules or rare-gas atoms, HSE06's gap was 2 to 4.6 eV narrower than our G₀W₀'s and 3.8 narrower than one measured band gap, though 0.3 above one edge of absorption."}, "notes": ["Coordinates of k are in the reciprocal axes of the conventional cell."], "values": {"band_gap_eV": 4.93, "gap_type": "indirect", "valence_top_at": "zone-boundary point k = (0.5, 0.5, −0.5)", "conduction_bottom_at": "zone-boundary point k = (0.5, 0, 0)", "least_direct_gap_eV": 5.04, "least_direct_gap_at": "zone-boundary point k = (0.5, 0.5, −0.5)", "band_gap_with_spin_orbit_eV": 4.93}, "structure": {"cell": {"a": 10.346, "b": 5.083, "c": 10.824, "beta": 92.95}, "sites": [["C", "2a", 0.0004, 0, 0.1789], ["C", "2a", 0.0414, 0.1857, 0.6155], ["C", "2a", 0.0619, 0.6284, 0.3119], ["C", "2a", 0.0812, 0.7881, 0.2097], ["C", "2a", 0.1016, 0.5554, 0.7468], ["C", "2a", 0.1214, 0.3998, 0.6438], ["C", "2a", 0.3501, 0.9515, 0.4178], ["C", "2a", 0.3857, 0.1847, 0.7783], ["C", "2a", 0.4003, 0.8155, 0.304], ["C", "2a", 0.4537, 0.3737, 0.6973], ["H", "2a", 0.0175, 0.1199, 0.0987], ["H", "2a", 0.0598, 0.0637, 0.5362], ["H", "2a", 0.1252, 0.4625, 0.333], ["H", "2a", 0.1653, 0.7192, 0.7697], ["H", "2a", 0.1995, 0.4439, 0.5841], ["H", "2a", 0.3062, 0.1413, 0.944], ["H", "2a", 0.3163, 0.106, 0.1896], ["H", "2a", 0.3628, 0.9027, 0.5999], ["H", "2a", 0.3778, 0.4458, 0.9204], ["H", "2a", 0.3845, 0.6038, 0.3128], ["H", "2a", 0.411, 0.3531, 0.6035], ["H", "2a", 0.4407, 0.5762, 0.7273], ["O", "2a", 0.1938, 0.8615, 0.0034], ["O", "2a", 0.2563, 0.4676, 0.1295], ["O", "2a", 0.2946, 0.1624, 0.4138], ["O", "2a", 0.3546, 0.9615, 0.7388], ["O", "2a", 0.381, 0.814, 0.5177], ["N", "2a", 0.3374, 0.9093, 0.1891], ["N", "2a", 0.3612, 0.2596, 0.8921], ["S", "2a", 0.2179, 0.7404, 0.1227]], "relaxed_in": "r²SCAN+rVV10", "starting_structure": "a measured one from the Crystallography Open Database"}, "ground_state": {"method": "r²SCAN+rVV10", "program": "dft", "energy_above_hull_meV_per_atom": 198, "band_gap_eV": 4.17, "magnetic_order": "none"}, "notes_on_the_results": {"notes": ["Spin–orbit coupling doesn't change the gap in r²SCAN on this structure, and so is taken not to change HSE06's.", "The remaining notes are on the crystal's structure and ground state.", "Its volume ends 5% smaller than in the measured structure from which it began. The calculation leaves out thermal and zero-point expansion."]}, "run_times": {"this_property": ["HSE06 single point with band energies (60 atoms, 12 k-points, bands at 7 k-points): 34 s on 16 vCPUs (AMD EPYC).", "r²SCAN single point, 2 runs (60 atoms): 9 s (24 k-points) and 17 s (72 k-points) on 16 vCPUs (AMD EPYC).", "r²SCAN single point with band energies, 3 runs (60 atoms, 24 k-points): from 19 s (bands at 10 k-points) to 35 s (bands at 67 k-points) on 16 vCPUs, summing to 85 s.", "r²SCAN+SOC single point with band energies (60 atoms, 24 k-points, with a search for the band edges over many further k-points): 1.9 min on 16 vCPUs (AMD EPYC).", "Together these used 70 vCPU-minutes.", "Of these, the runs added for a study of the band edges with spin–orbit coupling (methods run: r²SCAN, r²SCAN+SOC) used 61 vCPU-minutes.", "A calculation may also rest on runs that weren't added for it."]}}